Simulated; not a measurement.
{"material": "amorphous HfSrO₃ on GaN", "family": "amorphous insulators on GaN and silicon carbide", "design": {"channel": "GaN", "host": "Sr", "guest": "Hf", "share": 0.5, "nitrogen": 0}, "what": "one cell of amorphous HfSrO₃", "formula": "Hf20Sr20O60", "method": "Quenched from the melt with the learned potential PET-MAD, which also gave the vibrations, and relaxed with its cell in r²SCAN (our DFT code). The gap with vibrations is from one snapshot, so its difference from the gap at rest is noisy. A gap is at Γ. It passes over one filled level for every 20 anions, and up to as many empty ones that are spread over fewer than ten atoms. The optical permittivity is from r²SCAN in VASP.", "check_against_measurements": {"summary": "Barriers for holes were compared with 18 photoemission values from three groups, mostly of simple oxides on GaN. A change of insulator within one group's values was 0.63 eV off, against 1.03 eV for predicting no change, but among the metal oxides alone it was hardly better than predicting no change. Barriers for electrons failed the same check (1.6 eV off, no better than no change), and oxynitrides, the interface's own dipole and the other properties are unchecked.", "properties": {"barrier for holes": {"bar": "missed, with an error in a change of 0.63 eV, where 0.5 was allowed and predicting no change gives 1.03", "least_change_taken_as_resolved": "0.65 eV"}}, "failed": {"barrier for electrons": "an error in a change of 1.63 eV, against a bar of 0.50 and 1.60 for predicting no change"}}, "known_limit": "Against 12 measured cases on GaN and SiC, ten of this method's conduction edges were within about 0.8 eV, as often high as low. MgO's was about 3 eV too low, and that of an oxide of Al and Ti 1.5 eV too high. So a change in the barrier for electrons between insulators was no better than predicting none.", "caveats": ["By our own rule, a cell is partly crystallised if its cations' strongest Bragg peak is over half a perfect crystal's. Glassy ones have 0.15 to 0.4 of it, and some lie between.", "The hybrid's gaps of these glasses can miss those of real films by about 2 eV either way. Silica's is 9.9 eV against a measured 8.9 (Afanas'ev and Stesmans, 2000), and MgO's barriers on GaN are 2.3 eV for holes and 0.1 for electrons, against a measured 1.2 and 2.8 (Supardan and colleagues, 2019)."], "quench_ps": 13.8, "partly_crystallised": false, "density_g_cm3": 6.478, "optical_permittivity_zz": 3.403, "gap_ev": {"r2scan": 3.835, "hse06": 4.825, "dielectric_dependent_pbe0": 5.952, "dielectric_dependent_pbe0_with_vibrations": 5.731}, "cations": {"Hf": {"anions_around": 5.65, "median_bond_angstrom": 2.087}, "Sr": {"anions_around": 6.35, "median_bond_angstrom": 2.565}}, "largest_force_left_ev_angstrom": 0.034, "structure_from_learned_potential": {"lattice_angstrom": [[11.847, 0.0, 0.0], [0.0, 11.847, 0.0], [0.0, 0.0, 11.847]], "sites_fractional": [["O", 0.165, 0.9559, 0.4617], ["Sr", 0.3752, 0.1309, 0.7288], ["O", 0.5963, 0.4714, 0.2565], ["O", 0.8382, 0.824, 0.9359], ["Hf", 0.2066, 0.537, 0.235], ["Sr", 0.0683, 0.7683, 0.4115], ["O", 0.813, 0.2148, 0.2655], ["Sr", 0.4907, 0.8088, 0.6723], ["O", 0.609, 0.5732, 0.0457], ["O", 0.8115, 0.6982, 0.7256], ["Hf", 0.1257, 0.02, 0.3169], ["O", 0.6053, 0.7411, 0.8327], ["Sr", 0.8637, 0.8961, 0.1333], ["O", 0.5454, 0.624, 0.624], ["O", 0.7998, 0.4428, 0.3662], ["Hf", 0.5718, 0.6412, 0.204], ["Hf", 0.6683, 0.5811, 0.7377], ["Hf", 0.5307, 0.2081, 0.4525], ["O", 0.5259, 0.2197, 0.9022], ["Hf", 0.5989, 0.4373, 0.956], ["O", 0.1437, 0.3993, 0.1283], ["O", 0.3179, 0.7084, 0.7492], ["Sr", 0.8742, 0.3543, 0.9206], ["Hf", 0.6587, 0.0978, 0.2365], ["O", 0.3528, 0.0978, 0.0441], ["O", 0.1292, 0.9785, 0.801], ["O", 0.8543, 0.4602, 0.1559], ["O", 0.2128, 0.4716, 0.8218], ["O", 0.2099, 0.6966, 0.2864], ["Sr", 0.8774, 0.3772, 0.5514], ["Sr", 0.1324, 0.7918, 0.1057], ["O", 0.0242, 0.9095, 0.2579], ["Hf", 0.3925, 0.2619, 0.9925], ["O", 0.5413, 0.7071, 0.3601], ["O", 0.9889, 0.5295, 0.9381], ["O", 0.1971, 0.2148, 0.6447], ["O", 0.3898, 0.2751, 0.1688], ["O", 0.3956, 0.5515, 0.2117], ["O", 0.8602, 0.1773, 0.5509], ["Sr", 0.3771, 0.8087, 0.2895], ["Hf", 0.8665, 0.8017, 0.5928], ["Hf", 0.8872, 0.5885, 0.2834], ["Hf", 0.9893, 0.8945, 0.8666], ["O", 0.9538, 0.6933, 0.174], ["O", 0.5316, 0.4965, 0.8119], ["O", 0.2088, 0.5988, 0.0645], ["Sr", 0.1521, 0.1107, 0.9788], ["O", 0.736, 0.6787, 0.2292], ["Hf", 0.1343, 0.474, 0.9801], ["Sr", 0.7163, 0.0864, 0.6574], ["O", 0.8829, 0.9449, 0.4921], ["O", 0.7718, 0.9829, 0.2872], ["O", 0.6687, 0.1069, 0.426], ["O", 0.5296, 0.1709, 0.6114], ["O", 0.6458, 0.9951, 0.8539], ["O", 0.7317, 0.4798, 0.626], ["O", 0.2813, 0.2472, 0.8709], ["Sr", 0.4002, 0.6357, 0.984], ["Hf", 0.675, 0.1457, 0.9369], ["O", 0.7415, 0.4956, 0.8749], ["O", 0.7076, 0.062, 0.0786], ["O", 0.6921, 0.8683, 0.6304], ["Hf", 0.728, 0.8488, 0.8072], ["O", 0.2643, 0.9619, 0.2258], ["O", 0.0438, 0.5186, 0.318], ["Sr", 0.0501, 0.0356, 0.6109], ["O", 0.0176, 0.1429, 0.3854], ["Hf", 0.3549, 0.1079, 0.2181], ["Sr", 0.6257, 0.5333, 0.4624], ["O", 0.0145, 0.9679, 0.0117], ["Sr", 0.2231, 0.2551, 0.4443], ["O", 0.8827, 0.9304, 0.734], ["O", 0.025, 0.7726, 0.6179], ["O", 0.1915, 0.1687, 0.2472], ["Sr", 0.8209, 0.6279, 0.0166], ["O", 0.2992, 0.8263, 0.9784], ["O", 0.2755, 0.4184, 0.3391], ["Hf", 0.8539, 0.093, 0.4084], ["O", 0.3882, 0.149, 0.3904], ["Sr", 0.381, 0.5267, 0.6915], ["O", 0.0668, 0.2955, 0.9094], ["O", 0.8604, 0.6995, 0.4435], ["O", 0.4924, 0.7655, 0.1241], ["O", 0.3797, 0.9413, 0.7849], ["O", 0.7859, 0.1951, 0.8329], ["Sr", 0.7004, 0.8271, 0.3894], ["Hf", 0.2496, 0.8409, 0.8246], ["Sr", 0.4759, 0.929, 0.9987], ["Hf", 0.7307, 0.3642, 0.2277], ["O", 0.4832, 0.3729, 0.445], ["Hf", 0.4373, 0.398, 0.2763], ["O", 0.0303, 0.4095, 0.6788], ["O", 0.6916, 0.3114, 0.0438], ["O", 0.0887, 0.7637, 0.8746], ["O", 0.5087, 0.0216, 0.2219], ["Sr", 0.012, 0.3144, 0.2476], ["Hf", 0.1447, 0.325, 0.7641], ["O", 0.5891, 0.2549, 0.2778], ["Sr", 0.0261, 0.6096, 0.7475], ["O", 0.4318, 0.4231, 0.9999]]}, "structure_after_r2scan": {"lattice_angstrom": [[11.621, 0.341, 0.037], [0.341, 11.667, -0.379], [0.037, -0.379, 11.901]], "sites_fractional": [["O", 0.1703, 0.9716, 0.4528], ["Sr", 0.4035, 0.111, 0.7398], ["O", 0.6046, 0.4776, 0.2743], ["O", 0.8253, 0.8205, 0.9387], ["Hf", 0.224, 0.5708, 0.256], ["Sr", 0.0461, 0.7997, 0.4045], ["O", 0.8111, 0.2003, 0.2541], ["Sr", 0.4796, 0.7825, 0.627], ["O", 0.5939, 0.5642, 0.0558], ["O", 0.808, 0.6861, 0.7263], ["Hf", 0.1239, 0.0546, 0.3248], ["O", 0.6017, 0.7276, 0.8459], ["Sr", 0.8633, 0.9003, 0.1331], ["O", 0.5601, 0.6001, 0.6294], ["O", 0.828, 0.4316, 0.3584], ["Hf", 0.5535, 0.6439, 0.2149], ["Hf", 0.6773, 0.5607, 0.7458], ["Hf", 0.5365, 0.2261, 0.4696], ["O", 0.5148, 0.2454, 0.924], ["Hf", 0.5833, 0.4212, 0.9567], ["O", 0.168, 0.3436, 0.046], ["O", 0.3254, 0.6817, 0.7378], ["Sr", 0.8815, 0.3315, 0.9212], ["Hf", 0.6547, 0.101, 0.2436], ["O", 0.349, 0.1148, 0.0484], ["O", 0.1107, 0.9579, 0.7977], ["O", 0.8578, 0.4588, 0.1493], ["O", 0.2094, 0.4653, 0.819], ["O", 0.2187, 0.7302, 0.3059], ["Sr", 0.905, 0.3473, 0.535], ["Sr", 0.1624, 0.8129, 0.1008], ["O", 0.9868, 0.9736, 0.2879], ["Hf", 0.3523, 0.2878, 0.0034], ["O", 0.5292, 0.723, 0.38], ["O", 0.9888, 0.5122, 0.9303], ["O", 0.2328, 0.1956, 0.6336], ["O", 0.3907, 0.2974, 0.1763], ["O", 0.4022, 0.5537, 0.2274], ["O", 0.8778, 0.1496, 0.5602], ["Sr", 0.3737, 0.8585, 0.3256], ["Hf", 0.8622, 0.7912, 0.6008], ["Hf", 0.8876, 0.5941, 0.2817], ["Hf", 0.9812, 0.8754, 0.8688], ["O", 0.9552, 0.7191, 0.2031], ["O", 0.5314, 0.486, 0.8129], ["O", 0.2036, 0.6049, 0.0891], ["Sr", 0.1487, 0.1013, 0.9515], ["O", 0.7275, 0.6733, 0.2322], ["Hf", 0.147, 0.4915, 0.9741], ["Sr", 0.7261, 0.0797, 0.6613], ["O", 0.8725, 0.9258, 0.4926], ["O", 0.757, 0.9738, 0.29], ["O", 0.6808, 0.122, 0.4334], ["O", 0.5377, 0.1864, 0.6235], ["O", 0.6124, 0.9946, 0.8575], ["O", 0.7611, 0.4598, 0.6331], ["O", 0.2778, 0.2329, 0.8594], ["Sr", 0.4231, 0.6501, 0.9475], ["Hf", 0.6576, 0.1447, 0.9491], ["O", 0.7358, 0.4733, 0.8855], ["O", 0.6833, 0.049, 0.0815], ["O", 0.6774, 0.8571, 0.6339], ["Hf", 0.7091, 0.8431, 0.8102], ["O", 0.2528, 0.9855, 0.2162], ["O", 0.0586, 0.5229, 0.2933], ["Sr", 0.064, 0.0521, 0.6288], ["O", 0.0127, 0.1842, 0.3953], ["Hf", 0.3508, 0.1359, 0.2211], ["Sr", 0.6645, 0.54, 0.4673], ["O", 0.0185, 0.9557, 0.0137], ["Sr", 0.209, 0.2965, 0.463], ["O", 0.867, 0.9157, 0.7418], ["O", 0.0257, 0.7556, 0.6124], ["O", 0.1916, 0.2025, 0.2667], ["Sr", 0.8052, 0.6196, 0.0179], ["O", 0.3076, 0.8443, 0.9497], ["O", 0.2847, 0.4498, 0.3649], ["Hf", 0.8632, 0.0785, 0.404], ["O", 0.3911, 0.1878, 0.3928], ["Sr", 0.3982, 0.4922, 0.6669], ["O", 0.0389, 0.2246, 0.8124], ["O", 0.8504, 0.6824, 0.4442], ["O", 0.4667, 0.7714, 0.1438], ["O", 0.3443, 0.9217, 0.7138], ["O", 0.7753, 0.1735, 0.8474], ["Sr", 0.6981, 0.8296, 0.3947], ["Hf", 0.2455, 0.8264, 0.7983], ["Sr", 0.4797, 0.9339, 0.0322], ["Hf", 0.737, 0.3603, 0.2252], ["O", 0.4982, 0.3959, 0.4729], ["Hf", 0.4466, 0.4052, 0.3022], ["O", 0.0858, 0.3983, 0.6232], ["O", 0.6932, 0.3043, 0.0535], ["O", 0.0928, 0.7426, 0.8689], ["O", 0.4984, 0.0289, 0.2366], ["Sr", 0.0231, 0.3264, 0.2307], ["Hf", 0.1598, 0.3053, 0.747], ["O", 0.589, 0.2664, 0.2908], ["Sr", 0.035, 0.5868, 0.7299], ["O", 0.4042, 0.4437, 0.992]]}, "run_times": ["r²SCAN and HSE06 on the channel's crystal in our DFT code (4 atoms): 11 s on 16 vCPUs (Intel Xeon).", "melt, quench and vibrations of the glass with PET-MAD, 6 runs (100 atoms): 870 to 2,480 s each on 4 vCPUs (AMD EPYC, Intel Xeon).", "r²SCAN relaxation of the glass in our DFT code, 6 runs (100 atoms): 321 to 1,198 s each on 16 vCPUs (AMD EPYC, Intel Xeon).", "levels of the glass in our DFT code, once with HSE06 and twice with dielectric-dependent PBE0, 6 runs (100 atoms): 383 to 1,085 s each on 16 vCPUs (AMD EPYC, Intel Xeon).", "melt and quench of the insulator on the channel with PET-MAD, 10 runs (282 atoms): 1,141 to 1,370 s each on 16 vCPUs (AMD EPYC).", "r²SCAN relaxation of the stack in our DFT code, 10 runs (372 atoms): 499 to 1,784 s each on 16 vCPUs (Intel Xeon)."]}